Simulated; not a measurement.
{"formula": "SrGaAl3", "space_group": "I4mm", "property": "plasma frequency and Fermi velocity", "method": {"name": "r²SCAN", "program": "The DFT code and BoltzTraP2 26.3.1", "known_error": "In our tests on 28 metals, its plasma frequencies missed the measured ones by 13% in the median and were mostly too high, most of all in the magnets Fe and FeSn, at 1.7 and 2.6 times the measured."}, "notes": ["BoltzTraP2 interpolated the bands from 3159 irreducible k-points. The sums over the Fermi surface are at 300 K, without spin–orbit coupling. The plasma frequency is Drude's, unscreened. All electrons are taken to have one mean free path λ, which isn't calculated. Correlations that make electrons heavier are left out."], "values": {"plasma_frequency_eV": 4.17, "rms_fermi_velocity_1e5_m_per_s": 7.43, "resistivity_times_mean_free_path_1e-16_ohm_m2": 22.4, "lowest_plasma_frequency_eV": 2.54, "highest_plasma_frequency_eV": 4.78, "resistivity_times_mean_free_path_along_best_axis_1e-16_ohm_m2": 17.8, "resistivity_times_mean_free_path_along_worst_axis_1e-16_ohm_m2": 47.5}, "structure": {"cell": {"a": 4.404, "c": 11.095}, "sites": [["Sr", "2a", 0, 0, 0], ["Ga", "2a", 0, 0, 0.3866], ["Al", "2a", 0, 0, 0.6179], ["Al", "4b", 0, 0.5, 0.254]], "relaxed_in": "r²SCAN", "starting_structure": "a calculated one from the Alexandria database"}, "ground_state": {"method": "r²SCAN", "program": "dft", "energy_above_hull_meV_per_atom": 0, "magnetic_order": "none"}, "notes_on_the_results": {"notes": ["The plasma frequency is 4.78 eV in the ab plane and 2.54 along c, with a root mean square of 4.17. On their own k-mesh, these sums have 0.26 states per eV and atom at the Fermi level.", "The resistivity times λ is 17.8 × 10⁻¹⁶ Ω m² in the ab plane and 47.5 along c, with a harmonic mean of 22.4."]}, "run_times": {"this_property": ["r²SCAN single point with band energies, 6 runs (5 atoms, 400 k-points): from 13 s (bands at 89 k-points) to 47 s (bands at 320 k-points) on 4 vCPUs (AMD EPYC), summing to 2.8 min.", "r²SCAN single point with band energies, 3 runs (5 atoms, 400 k-points): from 10 s (bands at 444 k-points) to 28 s (bands at 3,159 k-points) on 16 vCPUs (AMD EPYC), summing to 51 s.", "BoltzTraP2, band interpolation and Boltzmann transport, 5 runs (5 atoms, 5 bands): from 9 s (89 irreducible k-points) to 89 s (3,159 irreducible k-points) on 4 vCPUs (AMD EPYC), summing to 2.3 min.", "Together these used 34 vCPU-minutes."]}}